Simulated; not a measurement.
{"formula": "BaCuF6", "space_group": "R-3m", "property": "magnetic ground state among collinear orders", "method": {"name": "r²SCAN", "program": "dft", "known_error": "On oxides and halides that come out as metals without a U in our tests, it told rightly whether a magnet has a net moment or is an antiferromagnet in 25 of 44, and gave moments to 32 of 38 that have no magnetic order. Its competing phases and elements may have used any of our builds. Put on one zero, their energies agreed within 0.13 meV per atom in nine of ten, but about one magnetic run in fifty ended in another state."}, "notes": ["The moments are spins alone, and a site's is that within a sphere whose radius is about 0.4 of its atom's shortest bond.", "The polarisation is averaged over about 0.1 eV.", "Without a U, r²SCAN can turn an insulating oxide or halide with moments into a metal.", "r²SCAN can give a metal moments that are too large, or that the real one lacks, and can choose the wrong order."], "caution": "Some of these results are doubtful; see the notes after them.", "structure": {"cell": {"a": 5.159, "c": 14.381}, "sites": [["Ba", "3a", 0, 0, 0], ["Cu", "3b", 0, 0, 0.5], ["F", "18h", 0.1642, 0.8358, 0.426]], "relaxed_in": "r²SCAN", "starting_structure": "a calculated one from the Alexandria database"}, "values": {"magnetic_order": "ferromagnetic", "kind_of_order_is_decided_in_this_method": false, "net_moment_μB_per_formula_unit": 1.0, "magnetisation_T": 0.11, "site_moments_μB": {"Cu": 0.65, "F": 0.05}, "spin_polarisation_at_fermi_level_percent": 100, "whole_band_gap_of_the_insulating_spin_eV": 1.76, "list_of_orders": [{"order": "parallel spins", "energy_meV_per_magnetic_atom": 0}, {"order": "spins opposed in none of the Cu–Cu pairs at 5.16 Å and all at 5.64 Å", "energy_meV_per_magnetic_atom": 1.5}, {"order": "spins opposed in 1/3 of the Cu–Cu pairs at 5.16 Å and 1/6 at 5.64 Å", "energy_meV_per_magnetic_atom": 23}, {"order": "spins opposed in 2/3 of the Cu–Cu pairs at 5.16 Å and 1/3 at 5.64 Å", "energy_meV_per_magnetic_atom": 55}]}, "ground_state": {"method": "r²SCAN", "program": "dft", "energy_above_hull_meV_per_atom": 37}, "notes_on_the_results": {"notes": ["By their coarse meshes of k-points, the list's energies can be several meV off.", "Another structure of this formula, one from Alexandria in space group R-3m too but with its atoms arranged differently, lies 26 meV per atom below the crystal.", "The magnetic order is undecided, since the lowest states are too close to rank with confidence. One of them has opposed spins and no net moment, and the values are for another.", "This is the lowest state found from eight collinear starts. The list's distances and energies, per Cu, are from rougher runs with fewer k-points, on the structure relaxed from parallel spins. With the full k-points, and relaxed only where that promised a gain, the best other state lies 1.5 meV per Cu higher. The list leaves out further states, from +57 up.", "The Cu ions lie on a symmetry axis and, by a rough count from the net moment, may have their d level partly filled. Uniform strains that split it led to no clearly lower state, but no run started from a Jahn–Teller distortion that alternates from ion to ion. So r²SCAN could have missed a gap that needs such a distortion, or an order of the orbitals or charges.", "It is a half-metal, with its gap in the minority spin."]}}